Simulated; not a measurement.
{"material": "amorphous SiO₂/largely crystalline HfO₂ with an oxide layer of 75% Gd and 25% Ca", "family": "dipole layers between amorphous silica and largely crystalline hafnia", "design": {"dopant": "Gd", "codopant": "Ca", "share": 25}, "added_cations_1e14_per_cm2": {"Ca": 1.81, "Gd": 5.44}, "method": "Learned potentials made this structure. NEP89 quenched the two films, and PET-MAD relaxed them, and then, with every mass set to 25 u, melted the middle of the stack at 5000 K, held it at 3200 K for 4.5 ps, cooled it to 1400 K in 9 ps and then to 100 K, and relaxed it. r²SCAN in VASP at 420 eV (PAW, Γ point, dipole correction) then relaxed it for up to 12 steps, towards 0.12 eV/Å. Atoms tagged 0 stayed where the potentials put them, and those tagged 2 moved as one body. A threshold shift is the vacuum step of a blank, which is the same stack with a layer of HfO₂, less this stack's. The learned potential is poor for open 4f shells, so it melted Y in place of Gd, and only the DFT relaxation tells the two apart. There Gd is trivalent, with its 4f electrons held in the core, so their levels are left out of the gap. Our DFT code has no PAW file of Eu, Gd or Yb with 4f in the core, so VASP calculated these cells. The undoped ones are our DFT code's.", "check_against_measurements": "This method missed its check: for six elements, differences between mean shifts were 0.32 V off, where 0.25 was allowed and predicting no change gives 0.44. That supports a large change's direction, and not its size. The other quantities are unchecked. No measured shift was compared for Ca. Measured with Gd alone, in other stacks: about −0.35 V from a cap of unknown dose, though +0.11 V without the gate's silicon overlayer (Caraveo-Frescas et al., Applied Physics Letters, 2012).", "limits": "There is no silicon channel, gate metal or fixed charge, and the layer was put at the interface by hand. The potentials have no explicit long-range electrostatics. PET-MAD's energies favour large dipoles more than r²SCAN's do, so it probably exaggerates differences between layers. The slab's free faces can set its gap. The melt's height is fixed by an assumed volume for each oxide, which the added thickness mostly repeats.", "note": "This is one small glass. Its step scatters from glass to glass by 0.6 to 1.2 V, depending on the layer, so only the mean of many is a prediction. A state's shares are of its weight inside VASP's PAW spheres, and another division would give other shares.", "zero_of_the_shifts": "The blank only adds HfO₂ to HfO₂, which should shift nothing, yet its vacuum step lies 0.26 ± 0.05 V from that of the stack with no layer, for an unknown cause. So the zero of these shifts is unsure by about that much, and those from the blank were mostly more negative than the measured ones.", "threshold_shift_of_all_cells_V": {"mean": -0.67, "standard_error": 0.079, "cells": 127, "mean_from_the_stack_with_no_layer": -0.409}, "r2SCAN": {"vacuum_step_hafnia_less_silica_eV": -1.877, "slab_gap_eV": 3.696, "highest_filled_state_shares": {"O": 0.97, "Si": 0.01, "Hf": 0.02, "Gd": 0.0, "Ca": 0.0}, "lowest_empty_state_shares": {"O": 0.16, "Si": 0.0, "Hf": 0.77, "Gd": 0.07, "Ca": 0.0}, "threshold_shift_V": -0.051, "largest_force_left_eV_per_angstrom": 0.253, "dopants": {"Ca": {"effective_coordination_number": 4.54, "oxygen_bond_angstrom": 2.331, "share_of_its_oxygens_on_Si": 0.5, "share_of_its_oxygens_on_Hf": 0.75}, "Gd": {"effective_coordination_number": 4.84, "oxygen_bond_angstrom": 2.217, "share_of_its_oxygens_on_Si": 0.23, "share_of_its_oxygens_on_Hf": 0.81}}, "Si_O_Si_bridges": 43, "oxygens_on_one_Si": 10, "O_O_bonds": 0}, "structure_from_the_learned_potentials": {"cell_angstrom": [10.5, 10.5, 29.0], "elements": "O O O O Si O O Si Si Si O O Si O O O O Si Si O O O O O Si Si O Si O O O O O Si Si Si O Si Si Si Si O O O O O O Si O O O O O O O O O O Si Si Si O O Si O O Si O O O Si O O O O O Hf O O Hf O O O O Hf O O O O O O O Hf O Hf O Hf O O Hf O O Hf Hf Hf Hf O Hf Hf O O Hf O O Hf O O O O O O Hf Hf O Hf O O O O O Hf Hf Hf O O Hf O Hf O O Hf O O O O Gd Gd Ca O Gd O O O O Gd Gd O Ca O Gd O O O", "tags": "1011010000011000100100010110010101111111100011011001010111101110100100012111122221221221111122111222111211122112121221212111211212122222122112221111111111111111111", "positions_angstrom": [[2.326, 6.454, 10.309], [8.428, 9.501, 7.409], [1.237, 2.588, 9.652], [2.564, 4.769, 14.466], [6.46, 1.243, 5.932], [7.281, 9.32, 12.169], [7.334, 5.438, 5.65], [0.918, 10.482, 6.447], [5.293, 10.36, 8.177], [8.407, 6.592, 6.108], [3.147, 2.494, 6.016], [0.864, 6.208, 12.843], [7.656, 7.946, 11.357], [2.041, 4.934, 5.986], [6.105, 4.55, 7.899], [6.341, 0.931, 7.525], [4.989, 10.278, 9.758], [0.314, 2.493, 8.259], [7.405, 8.448, 8.104], [10.427, 0.176, 9.882], [0.814, 1.424, 7.169], [8.409, 8.034, 5.277], [5.873, 8.886, 7.716], [4.708, 5.324, 10.039], [0.693, 5.272, 6.853], [7.374, 0.427, 11.896], [5.916, 1.154, 11.939], [3.574, 0.929, 6.061], [9.287, 2.164, 8.652], [5.27, 2.818, 9.822], [3.861, 0.274, 7.536], [8.167, 7.63, 14.601], [2.281, 0.068, 5.549], [0.912, 9.515, 9.29], [6.732, 7.261, 13.897], [2.201, 5.257, 12.902], [3.299, 1.89, 11.224], [0.905, 6.585, 9.602], [9.224, 1.324, 10.027], [9.985, 5.962, 11.926], [3.854, 9.432, 10.616], [7.872, 6.982, 7.6], [10.147, 10.115, 5.498], [5.003, 0.852, 5.263], [6.68, 6.962, 12.276], [2.42, 9.627, 9.856], [0.218, 3.897, 7.518], [4.881, 2.314, 11.343], [0.817, 1.886, 12.331], [9.927, 5.966, 6.082], [1.153, 6.205, 8.081], [4.418, 7.884, 10.55], [7.592, 0.254, 5.272], [3.786, 9.818, 12.136], [3.555, 4.084, 8.026], [7.88, 0.485, 10.345], [5.008, 3.442, 12.467], [9.24, 4.765, 12.706], [1.792, 2.546, 11.233], [6.264, 4.364, 6.268], [3.834, 6.416, 10.832], [0.322, 8.081, 9.745], [10.38, 5.608, 10.392], [4.898, 4.13, 8.94], [9.159, 2.5, 11.116], [6.743, 2.852, 5.818], [3.355, 4.049, 6.401], [1.996, 4.074, 11.825], [0.94, 9.397, 7.651], [4.732, 4.597, 5.712], [8.635, 9.6, 5.8], [7.501, 8.2, 9.762], [4.457, 9.627, 21.922], [7.974, 6.166, 17.924], [3.12, 0.607, 20.096], [0.627, 4.69, 19.443], [9.526, 2.656, 13.048], [7.226, 0.88, 23.682], [1.928, 9.625, 21.716], [0.686, 2.627, 23.304], [7.226, 7.883, 23.693], [7.817, 2.575, 17.99], [7.226, 4.376, 23.688], [4.783, 4.381, 23.73], [7.07, 2.067, 15.876], [4.782, 7.875, 23.733], [4.461, 2.629, 21.917], [0.314, 8.508, 16.301], [0.566, 1.282, 19.594], [8.201, 4.442, 20.14], [2.546, 6.406, 17.584], [8.786, 0.822, 16.281], [5.931, 2.628, 23.311], [9.704, 9.626, 21.925], [2.011, 6.308, 19.547], [7.905, 3.174, 14.515], [6.732, 2.397, 19.729], [4.784, 0.879, 23.733], [7.177, 6.136, 21.733], [5.93, 9.627, 23.314], [2.79, 9.089, 15.021], [3.198, 7.983, 20.092], [9.46, 1.189, 18.124], [0.681, 6.128, 23.307], [1.67, 2.985, 19.344], [1.16, 9.835, 19.772], [2.234, 9.736, 18.152], [3.343, 7.877, 22.202], [5.925, 6.128, 23.314], [5.878, 0.814, 15.105], [5.798, 4.115, 19.503], [8.59, 7.879, 22.215], [5.846, 0.569, 19.308], [7.176, 9.629, 21.729], [6.805, 6.153, 19.603], [4.46, 6.129, 21.914], [10.038, 4.381, 23.735], [5.512, 3.474, 16.24], [1.979, 7.88, 23.68], [8.326, 0.995, 20.016], [9.706, 6.131, 21.921], [1.182, 4.05, 16.064], [7.467, 9.536, 19.55], [7.646, 9.016, 17.603], [3.346, 4.378, 22.199], [4.414, 8.921, 17.304], [2.542, 3.305, 17.506], [1.933, 2.63, 21.716], [8.334, 7.75, 20.083], [1.979, 4.374, 23.673], [4.264, 9.575, 19.188], [3.348, 0.878, 22.199], [8.594, 4.379, 22.214], [10.039, 0.879, 23.733], [9.708, 2.631, 21.921], [0.684, 9.625, 23.306], [5.864, 8.33, 19.653], [8.596, 0.878, 22.211], [1.979, 0.875, 23.67], [9.771, 9.8, 18.808], [2.288, 8.364, 16.684], [1.93, 6.134, 21.72], [10.037, 7.876, 23.737], [7.181, 2.633, 21.727], [5.403, 6.294, 18.138], [4.39, 4.468, 17.913], [9.56, 7.785, 17.892], [9.277, 9.601, 14.817], [3.117, 4.423, 19.968], [6.132, 7.762, 16.736], [5.652, 8.28, 14.526], [0.157, 3.217, 14.708], [0.643, 7.74, 19.44], [6.385, 5.873, 14.705], [9.26, 4.429, 18.299], [4.93, 4.361, 14.277], [9.122, 7.358, 11.815], [8.729, 5.3, 14.863], [8.438, 0.859, 13.077], [4.447, 10.002, 14.096], [0.114, 2.795, 17.612], [10.339, 5.394, 16.558], [3.614, 6.022, 12.452]]}, "structure_after_r2SCAN": {"cell_angstrom": [10.5, 10.5, 29.0], "elements": "O O O O Si O O Si Si Si O O Si O O O O Si Si O O O O O Si Si O Si O O O O O Si Si Si O Si Si Si Si O O O O O O Si O O O O O O O O O O Si Si Si O O Si O O Si O O O Si O O O O O Hf O O Hf O O O O Hf O O O O O O O Hf O Hf O Hf O O Hf O O Hf Hf Hf Hf O Hf Hf O O Hf O O Hf O O O O O O Hf Hf O Hf O O O O O Hf Hf Hf O O Hf O Hf O O Hf O O O O Gd Gd Ca O Gd O O O O Gd Gd O Ca O Gd O O O", "tags": "1011010000011000100100010110010101111111100011011001010111101110100100012111122221221221111122111222111211122112121221212111211212122222122112221111111111111111111", "positions_angstrom": [[2.256, 6.418, 10.317], [8.428, 9.501, 7.409], [1.216, 2.582, 9.655], [2.319, 4.866, 14.42], [6.46, 1.243, 5.932], [7.306, 9.37, 12.164], [7.334, 5.438, 5.65], [0.918, 10.482, 6.447], [5.293, 10.36, 8.177], [8.407, 6.592, 6.108], [3.147, 2.494, 6.016], [0.739, 6.3, 12.74], [7.566, 7.989, 11.327], [2.041, 4.934, 5.986], [6.105, 4.55, 7.899], [6.341, 0.931, 7.525], [4.968, 10.26, 9.75], [0.314, 2.493, 8.259], [7.405, 8.448, 8.104], [10.381, 0.163, 9.88], [0.814, 1.424, 7.169], [8.409, 8.034, 5.277], [5.873, 8.886, 7.716], [4.679, 5.325, 10.031], [0.693, 5.272, 6.853], [7.254, 0.474, 11.84], [5.799, 1.151, 11.86], [3.574, 0.929, 6.061], [9.287, 2.164, 8.652], [5.208, 2.778, 9.761], [3.861, 0.274, 7.536], [7.753, 7.809, 14.552], [2.281, 0.068, 5.549], [0.873, 9.517, 9.28], [6.35, 7.473, 13.769], [2.039, 5.327, 12.842], [3.221, 1.942, 11.274], [0.854, 6.586, 9.583], [9.193, 1.322, 10.01], [9.877, 5.987, 11.847], [3.805, 9.429, 10.571], [7.872, 6.982, 7.6], [10.147, 10.115, 5.498], [5.003, 0.852, 5.263], [6.484, 7.063, 12.179], [2.384, 9.638, 9.819], [0.218, 3.897, 7.518], [4.811, 2.332, 11.29], [0.718, 1.879, 12.341], [9.927, 5.966, 6.082], [1.153, 6.205, 8.081], [4.338, 7.877, 10.519], [7.592, 0.254, 5.272], [3.68, 9.845, 12.076], [3.555, 4.084, 8.026], [7.819, 0.525, 10.313], [5.036, 3.521, 12.318], [9.137, 4.795, 12.625], [1.694, 2.551, 11.25], [6.264, 4.364, 6.268], [3.775, 6.405, 10.802], [0.285, 8.084, 9.747], [10.277, 5.624, 10.323], [4.898, 4.13, 8.94], [9.134, 2.523, 11.076], [6.743, 2.852, 5.818], [3.355, 4.049, 6.401], [1.85, 4.099, 11.821], [0.94, 9.397, 7.651], [4.732, 4.597, 5.712], [8.635, 9.6, 5.8], [7.468, 8.241, 9.746], [3.842, 9.842, 21.588], [7.346, 6.333, 17.609], [2.576, 0.875, 19.765], [0.125, 4.831, 19.168], [9.375, 2.74, 13.0], [6.611, 1.096, 23.348], [1.313, 9.84, 21.382], [0.071, 2.842, 22.971], [6.611, 8.098, 23.36], [7.37, 2.712, 17.716], [6.611, 4.591, 23.354], [4.168, 4.596, 23.397], [6.751, 2.182, 15.647], [4.168, 8.09, 23.399], [3.846, 2.844, 21.583], [-0.154, 8.696, 16.019], [0.037, 1.378, 19.359], [7.632, 4.669, 19.837], [2.007, 6.429, 17.265], [8.418, 0.949, 16.055], [5.316, 2.843, 22.977], [9.09, 9.842, 21.591], [1.46, 6.42, 19.243], [7.654, 3.332, 14.358], [6.2, 2.563, 19.395], [4.169, 1.095, 23.399], [6.562, 6.351, 21.399], [5.315, 9.842, 22.98], [2.273, 8.874, 14.698], [2.553, 8.239, 19.75], [8.997, 1.346, 17.902], [0.066, 6.343, 22.973], [1.156, 3.068, 19.113], [0.595, 9.898, 19.429], [1.672, 9.926, 17.816], [2.728, 8.092, 21.868], [5.31, 6.343, 22.98], [5.48, 1.013, 14.889], [5.268, 4.269, 19.221], [7.975, 8.094, 21.882], [5.28, 0.805, 18.955], [6.561, 9.844, 21.395], [6.255, 6.298, 19.316], [3.845, 6.344, 21.58], [9.423, 4.596, 23.402], [5.225, 3.58, 16.08], [1.364, 8.096, 23.346], [7.762, 1.168, 19.729], [9.091, 6.346, 21.587], [0.832, 4.234, 15.946], [6.876, 9.735, 19.238], [7.075, 9.261, 17.32], [2.731, 4.594, 21.865], [3.839, 9.176, 16.942], [2.094, 3.338, 17.313], [1.318, 2.845, 21.382], [7.708, 7.949, 19.771], [1.364, 4.589, 23.339], [3.673, 9.837, 18.836], [2.733, 1.093, 21.866], [7.979, 4.595, 21.88], [9.424, 1.094, 23.4], [9.094, 2.846, 21.588], [0.07, 9.84, 22.972], [5.244, 8.609, 19.283], [7.981, 1.094, 21.877], [1.364, 1.09, 23.336], [9.224, 9.941, 18.539], [1.764, 8.416, 16.429], [1.315, 6.349, 21.386], [9.422, 8.091, 23.404], [6.566, 2.848, 21.393], [4.769, 6.501, 17.979], [3.909, 4.597, 17.588], [8.954, 7.958, 17.498], [8.947, 9.751, 14.506], [2.575, 4.608, 19.692], [5.592, 7.91, 16.517], [5.249, 8.511, 14.287], [0.012, 3.202, 14.618], [0.081, 7.833, 19.028], [5.953, 6.104, 14.601], [8.748, 4.604, 17.998], [4.672, 4.444, 14.102], [8.989, 7.353, 11.813], [8.297, 5.503, 14.627], [8.267, 0.984, 13.029], [3.889, 10.18, 14.094], [-0.336, 2.952, 17.434], [9.879, 5.545, 16.28], [3.515, 6.007, 12.424]]}, "run_times": ["melt and quench of 2 cells with the learned potential PET-MAD, 64 runs (163 atoms): 2,271 to 5,568 s each on 4 vCPUs (AMD EPYC, Intel Xeon).", "r²SCAN relaxation in VASP, 127 runs (163 atoms): 936 to 10,244 s each on 16 vCPUs (AMD EPYC, Intel Xeon).", "HSE06 single point in VASP, 4 runs (163 atoms): 1,462 to 2,427 s each on 16 vCPUs (AMD EPYC, Intel Xeon)."]}